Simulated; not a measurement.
{"formula": "CoGe3", "space_group": "Cmce", "property": "relaxed structure and formation energy", "method": {"name": "r²SCAN", "program": "dft", "known_error": "On magnetic metals in our tests, it missed measured formation enthalpies by 0.08 eV per atom and volumes by 2% on average. Its competing phases and elements may have used any of our builds. Put on one zero, their energies agreed within 0.13 meV per atom in nine of ten, but about one magnetic run in fifty ended in another state."}, "notes": ["The hull is built from a list of measured and predicted phases of these elements, in the same method. Most of those were relaxed by a learned potential and then loosely by DFT, which in a few left the potential's cell as it was.", "In our tests the cohesive energies of 22 transition metals missed by 0.4 eV per atom on average, and a compound carries its elements' errors in proportion.", "The states at the Fermi level are averaged over about 0.1 eV.", "A label such as Ge1 counts that element's sites, in the structure's order.", "The formation energy is relative to ferromagnetic fcc Co (lower in r²SCAN than its usual form) and diamond Ge.", "r²SCAN puts the magnetic metals Cr, Fe and Co too low in energy beside many of their compounds, so one that has been made can seem unstable, most of all where that element is among its competing phases. In our tests, the formation energies of CoSb, Co₂P, Zr₂Co, HfCo₂, FeGe, FeSi and Cr₃Si lay about 0.1 to 0.2 eV per atom above measured ones, but those of Pt's alloys with Cr or Fe (CrPt₃, FePt, FePt₃ and Fe₃Pt) lay about as far below."], "caution": "Some of these results are doubtful; see the notes after them.", "values": {"formation_energy_eV_per_atom": 0.087, "energy_above_hull_meV_per_atom": 140, "cohesive_energy_eV_per_atom": 4.0, "band_gap_eV": 0.0, "states_at_fermi_level_per_eV_per_atom": 0.39, "unenhanced_sommerfeld_coefficient_mJ_per_K2_per_mol_of_atoms": 0.92, "density_g_per_cm3": 7.41, "volume_Å3_per_atom": 15.5, "magnetic_order": "antiferromagnetic", "kind_of_order_is_decided_in_this_method": false, "net_moment_μB_per_formula_unit": 0.0, "dimensions_of_bonding": 3, "is_polar": false, "nearest_neighbours_Å": {"Co–Ge": 2.4, "Ge–Ge": 2.47}, "neighbours": {"Co": "8 Ge (2 at 2.40, 2 at 2.41 and 4 at 2.49 Å) and 1 Co at 2.56 Å", "Ge1": "3 Ge (1 at 2.47 and 2 at 2.75 Å) and 4 Co at 2.49 Å", "Ge2": "2 Co at 2.40 and 2.41 Å and 6 Ge at 2.53 to 2.83 Å"}, "lowest_mixture_of_other_formulas": [{"formula": "CoGe", "space_group": "Pnma", "share_of_atoms": 0.5, "formation_energy_eV_per_atom": -0.104, "structure_is_by_analogy": true}, {"formula": "Ge", "share_of_atoms": 0.5}], "energy_above_that_mixture_meV_per_atom": 140}, "structure": {"cell": {"a": 15.558, "b": 5.642, "c": 5.65}, "sites": [["Co", "8d", 0.0823, 0, 0], ["Ge", "8f", 0, 0.155, 0.3451], ["Ge", "16g", 0.1687, 0.2409, 0.7396]], "relaxed_in": "r²SCAN", "before_relaxation": {"source": "a guess, made by putting other elements into another crystal's structure, and relaxing or resizing it with learned potentials", "space_group": "Cmce", "cell": {"a": 15.4, "b": 5.649, "c": 5.655}, "sites": [["Co", "8d", 0.083, 0, 0], ["Ge", "8f", 0, 0.156, 0.3446], ["Ge", "16g", 0.1687, 0.2404, 0.7392]]}}, "notes_on_the_results": {"notes": ["DFT reaches this structure both by itself and after a learned potential has taken the relaxation's first steps. No distortion of lower symmetry was looked for, except any that an order of spins or orbitals brings, so the crystal may be unstable against one.", "Another structure of this formula, one built by analogy with a form of CoSn₃, in space group I4_1/acd, lies 1 meV per atom above the crystal, which counts as a tie, and has nearly the same volume.", "The relaxed crystal is itself among the listed phases, one built by analogy with a form of CoSn₃.", "The magnetic order is undecided, since the lowest states are too close to rank with confidence. DFT often gives a metal weak moments that the real one lacks, so this one's may not be real."]}, "run_times": {"relaxation_and_ground_state": ["The learned potential PET-OMat, first guess at the structure, which DFT may not use (16 atoms): 8 s on 4 vCPUs (AMD EPYC).", "r²SCAN single point, 4 runs (16 atoms): from 16 s (160 k-points, light settings) to 22 s (36 k-points, spin-polarised) on 4 vCPUs (AMD EPYC), summing to 73 s.", "r²SCAN single point, 17 runs: from 15 s (16 atoms, 420 k-points) to 48 s (16 atoms, 420 k-points, spin-polarised) on 16 vCPUs (AMD EPYC), summing to 7.9 min.", "r²SCAN relaxation, 3 runs (16 atoms): from 8 s (75 k-points, 4 steps) to 34 s (160 k-points, spin-polarised, 7 steps) on 16 vCPUs (AMD EPYC), summing to 71 s.", "r²SCAN single point with band energies (16 atoms, 420 k-points, bands at 168 k-points, spin-polarised): 98 s on 16 vCPUs (AMD EPYC).", "Together these used 3.0 vCPU-hours."]}}